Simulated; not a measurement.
{"formula": "Hf3VIn2C2", "space_group": "P3m1", "property": "magnetic moments under pressure", "method": {"name": "r²SCAN, from cells of slightly less and more volume with the shape and atoms relaxed, at 0 K", "program": "dft", "known_error": "In our tests of r²SCAN on three strongly magnetic metals, the net moment's fall with pressure was within 12% of the measured one in two of them, but three times too small in YFe₂, and in 29 crystals whose d ln m/d ln V was 1 or more, another meta-GGA found no magnetic order in half, and typically differed by a factor of two in the rest."}, "notes": ["The values leave out spin–orbit coupling.", "The remaining notes are on the crystal's structure and ground state.", "r²SCAN can give a metal moments that are too large, or that the real one lacks, and can choose the wrong order."], "caution": "The crystal's structure or ground state is in some doubt; see the notes after the results.", "structure": {"cell": {"a": 3.265, "c": 14.426}, "sites": [["Hf", "1a", 0, 0, 0], ["Hf", "1a", 0, 0, 0.3467], ["Hf", "1b", "1/3", "2/3", 0.5177], ["V", "1b", "1/3", "2/3", 0.8488], ["In", "1a", 0, 0, 0.691], ["In", "1b", "1/3", "2/3", 0.1738], ["C", "1c", "2/3", "1/3", 0.4316], ["C", "1c", "2/3", "1/3", 0.9163]], "relaxed_in": "r²SCAN", "starting_structure": "a calculated one from the Open Quantum Materials Database"}, "values": {"log_moment_slope_with_log_volume": 4.01, "hydrostatic_bulk_modulus_GPa": 131}, "ground_state": {"method": "r²SCAN", "program": "dft", "energy_above_hull_meV_per_atom": 45, "magnetic_order": "antiferromagnetic"}, "notes_on_the_results": {"notes": ["With 2% less and more volume (steps of 0.02 in ln V), and the shape and atoms relaxed, in the same magnetic order, the pressure changes by +2.75 and −2.50 GPa, which is a bulk modulus of 131 GPa. Each 1% of volume changes a by 0.32% and c by 0.36%.", "The integral of the spin density's size, which is 0.19 μB per atom, changes by −8.11% when squeezed and by +7.95% when stretched, so d ln m/d ln V is 4.01.", "The remaining notes are on the crystal's structure and ground state.", "In its magnetic order, a distortion shifts atoms by up to 0.01 Å, which is averaged out in the structure that is given."]}, "run_times": {"this_property": ["r²SCAN relaxation in a fixed cell, 7 runs (16 atoms, 336 k-points, spin-polarised): from 3.4 min (3 steps) to 6.8 min (5 steps) on 16 vCPUs, summing to 36 min."]}}